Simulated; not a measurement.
{"formula": "KCuPuBr5", "space_group": "C2/c", "property": "relaxed structure and formation energy", "method": {"name": "r²SCAN+rVV10", "program": "dft", "known_error": "On compounds of Pa to Cm in our tests, with or without rVV10, it missed over 50 measured formation enthalpies by 0.07 to 0.08 eV per atom and 147 volumes by 2.2% on average."}, "notes": ["A learned potential took the relaxation's first steps, and DFT finished it. No distortion of lower symmetry was looked for, except any that an order of spins or orbitals brings, so the crystal may be unstable against one.", "The values with spin–orbit coupling rest on a further run, with no atom moved and the spins started along c. All the others leave it out. With Pa to Cm we haven't tested the coupling's effect on the formation energy against measurement, and it can differ much between functionals and between programs.", "The hull is built from a list of measured and predicted phases of these elements, in the same method. Most of those were relaxed by a learned potential and then loosely by DFT, which in a few left the potential's cell as it was.", "In our tests the cohesive energies of 22 transition metals missed by 0.4 eV per atom on average, and a compound carries its elements' errors in proportion.", "In our tests the cohesive energies of Th to Cm missed by up to 1 eV per atom.", "The density takes Pu's mass number as 244.", "A label such as Br1 counts that element's sites, in the structure's order.", "The formation energy is relative to bcc K, fcc Cu, distorted δ-Pu (not its usual form, antiferromagnetic in r²SCAN+rVV10, unlike the real metal) and solid Br₂.", "Our list of phases has no other structure of this formula, so none was compared.", "r²SCAN binds monovalent Cu in halides too weakly against divalent Cu and the metal, by 0.3 to 0.5 eV for each Cu atom in our tests against measurement. So it makes the real CuCl, CuBr and CuI unstable, and halides with less Cu too stable.", "A partly filled 5f shell has several states in r²SCAN, and a calculation can end in one that is up to 0.1 eV per atom above the lowest, with another gap and another ranking of the magnetic orders.", "The moments on plutonium are the spins alone, without the orbital moment, which opposes the spin and is usually as large or larger. The real moments on plutonium, and their order, may be quite different, or they may vanish. With five 5f electrons plutonium's real moment is about 1 μB at most, and with six it is zero, so a larger spin here doesn't mean a larger real moment.", "Plutonium has no stable isotope, so this crystal is radioactive.", "r²SCAN+rVV10 can choose the wrong magnetic order, or give one to a crystal that really has none."], "caution": "Some of these results are doubtful; see the notes after them.", "structure": {"cell": {"a": 9.072, "b": 12.158, "c": 10.267, "beta": 112.16}, "sites": [["K", "4e", 0, 0.3714, 0.25], ["Cu", "4e", 0, 0.6883, 0.25], ["Pu", "4a", 0, 0, 0], ["Br", "4e", 0, 0.1051, 0.25], ["Br", "8f", 0.1326, 0.2056, 0.6267], ["Br", "8f", 0.1823, 0.4222, 0.9465]], "relaxed_in": "r²SCAN+rVV10", "before_relaxation": {"source": "a calculated one from the Alexandria database", "space_group": "C2/c", "cell": {"a": 9.377, "b": 12.476, "c": 10.652, "beta": 113.66}, "sites": [["K", "4e", 0, 0.3565, 0.25], ["Cu", "4e", 0, 0.6901, 0.25], ["Pu", "4a", 0, 0, 0], ["Br", "4e", 0, 0.0902, 0.25], ["Br", "8f", 0.1194, 0.206, 0.6218], ["Br", "8f", 0.1836, 0.43, 0.9295]]}}, "values": {"formation_energy_eV_per_atom": -1.509, "energy_above_hull_meV_per_atom": 70, "cohesive_energy_eV_per_atom": 3.53, "band_gap_eV": 0.87, "gap_is_direct": false, "least_direct_gap_eV": 0.88, "density_g_per_cm3": 4.73, "volume_Å3_per_atom": 32.77, "magnetic_order": "ferromagnetic", "kind_of_order_is_decided_in_this_method": false, "net_moment_μB_per_formula_unit": 5.0, "formation_energy_with_spin_orbit_eV_per_atom": -1.491, "band_gap_with_spin_orbit_eV": 0.87, "dimensions_of_bonding": 3, "is_polar": false, "nearest_neighbours_Å": {"Cu–Br": 2.42, "Pu–Br": 2.87, "K–Br": 3.23}, "neighbours": {"K": "9 Br (5 at 3.23 to 3.25 and 4 at 4.09 to 4.12 Å) and 1 Cu at 3.85 Å", "Cu": "4 Br (2 at 2.42 and 2 at 2.47 Å) [CuBr₄ tetrahedron, angles 100 to 116°]", "Pu": "6 Br (4 at 2.87 and 2 at 2.88 Å) [PuBr₆ octahedron, angles 83 to 97°]", "Br1": "2 Pu at 2.87 Å (127° apart) and 1 K at 3.24 Å", "Br2": "1 Cu at 2.42 Å, 1 Pu at 2.87 Å and 2 K at 3.23 and 4.12 Å", "Br3": "1 Cu at 2.47 Å, 1 Pu at 2.88 Å and 2 K at 3.25 and 4.09 Å"}, "lowest_mixture_of_other_formulas": [{"formula": "K2PuBr5", "space_group": "Pnma", "share_of_atoms": 0.5, "formation_energy_eV_per_atom": -2.012, "structure_is_by_analogy": true}, {"formula": "PuBr3", "space_group": "C2/m", "share_of_atoms": 0.25, "formation_energy_eV_per_atom": -1.936, "structure_is_from": "the Materials Project"}, {"formula": "Cu3Br4", "space_group": "P-43m", "share_of_atoms": 0.219, "formation_energy_eV_per_atom": -0.405, "structure_is_from": "OQMD"}, {"formula": "Cu", "share_of_atoms": 0.031}], "energy_above_that_mixture_meV_per_atom": 70}, "notes_on_the_results": {"notes": ["A run with spin–orbit coupling can settle in several states, so it was started both afresh and from the saved density of a run without the coupling. The start from the density gives the values with the coupling, since it ended 12 meV per Pu atom below the fresh start, which had a gap of 0.63 eV. These starts can't rule out a still lower state. Each run that read the density was on the DFT code, and its time includes a repeat of the run that saved it.", "Through its 4 Br, Cu shares corners with 4 Pu. Through its 6 Br, Pu shares corners with 4 Cu and 2 Pu (Pu–Br–Pu 127°). That count leaves out K.", "The magnetic order is undecided, since the lowest states are too close to rank with confidence.", "The gap depends on the order: in r²SCAN+rVV10 and on the same k-points, another state, with opposed spins and no net moment, has a gap that is 0.05 eV wider.", "The band gap is indirect, from Γ to the zone-boundary point k = (0, 1, 0). Both edges of the gap belong to the majority spin. The least direct gap within one spin lies at Γ. r²SCAN puts the filled 5f levels of plutonium too high and the empty ones too low, so the real gap may be much wider than r²SCAN's, as it was by 1.5 to 2 eV in our tests of three dioxides. Here k is in the reciprocal axes of the conventional cell."]}, "run_times": {"relaxation_and_ground_state": ["The learned potential PET-OMat, first guess at the structure, which DFT may not use (16 atoms): 9 s on 4 vCPUs (AMD EPYC).", "r²SCAN+rVV10 single point, 14 runs (spin-polarised): from 40 s (16 atoms, 48 k-points, light settings) to 4.6 min (32 atoms, 48 k-points) on 16 vCPUs (AMD EPYC), summing to 18 min.", "r²SCAN+rVV10 relaxation (16 atoms, 45 k-points, spin-polarised, 8 steps): 3.6 min on 16 vCPUs (AMD EPYC).", "r²SCAN+rVV10 single point with band energies, 3 runs (16 atoms, spin-polarised): from 57 s (24 k-points, bands at 14 k-points) to 92 s (96 k-points, bands at 108 k-points) on 16 vCPUs (AMD EPYC), summing to 3.8 min.", "r²SCAN+rVV10+SOC single point with band energies, 2 runs (16 atoms, 24 k-points): 7.6 min (bands at 14 k-points) and 11 min (with a search for the band edges over many further k-points) on 16 vCPUs (AMD EPYC).", "r²SCAN+rVV10+SOC single point with band energies (16 atoms, 24 k-points, bands at 14 k-points): 19 min on 4 vCPUs (Intel Xeon).", "Together these used 13 vCPU-hours."]}}